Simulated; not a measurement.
{"formula": "K2CrO4", "space_group": "Pnma", "property": "the optical frequencies, with the atoms that move in each", "method": {"name": "lattice dynamics at Γ, starting from the crystal as relaxed in r²SCAN+D3", "program": "our DFT code", "run_in": "r²SCAN+D3", "as_run": ["Our DFT code calculated the vibrations at Γ by perturbation theory in r²SCAN+D3, for the relaxed crystal."], "in_general": "The harmonic frequencies at the zone centre of the primitive cell are calculated in the ground state's own method and magnetic order, for a metal or an insulator. They leave out the longitudinal shift, anharmonicity and the rest of the zone, so they can't show that a crystal is stable. Against 15 or more crystals' measurements, r²SCAN's and HSE06's highest frequency was typically 2 or 3% off, more if soft. Our DFT code gives the force constants, or VASP the forces on displaced atoms, from which our own scripts take them. The scripts impose the crystal's symmetry and the acoustic sum rule, and find the modes."}, "notes": ["Our DFT code calculated the vibrations at Γ by perturbation theory in r²SCAN+D3, for the relaxed crystal."], "values": {"lowest_optical_vibration_at_Γ_in_cm⁻¹": 37, "highest_vibration_at_Γ_without_the_longitudinal_shift_in_cm⁻¹": 982}, "structure": {"cell": {"a": 7.59, "b": 5.797, "c": 10.264}, "sites": [["K", "4c", 0.0155, 0.25, 0.1969], ["K", "4c", 0.3372, 0.25, 0.9126], ["Cr", "4c", 0.2699, 0.25, 0.5775], ["O", "4c", 0.202, 0.25, 0.4254], ["O", "4c", 0.4853, 0.25, 0.5838], ["O", "8d", 0.1923, 0.0194, 0.65]], "relaxed_in": "r²SCAN+D3", "starting_structure": "a measured one from the Crystallography Open Database"}, "notes_on_the_results": {"notes": ["Optical vibrations at Γ in cm⁻¹, each with the element that has the largest share of its kinetic energy: 37 (55% O), 38 (56% O), 54 (78% O), 57 (54% O), 62 (38% K), 63 (91% O), 67 (67% O), 72 (60% O), 74 (55% K), 86 (61% O), 90 (35% O), 90 (81% K), 91 (41% O), 98 (76% K), 99 (43% O), 100 (80% O), 101 (78% K), 102 (65% K), 112 (67% K), 114 (74% O), 119 (39% O), 119 (62% K), 120 (49% O), 120 (72% K), 120 (91% O), 127 (66% K), 127 (82% K), 127 (56% O), 128 (72% O), 132 (75% O), 141 (54% K), 143 (92% K), 147 (60% K), 148 (52% K), 152 (76% K), 152 (62% K), 153 (67% K), 153 (55% K), 167 (72% K), 167 (80% K), 170 (89% K), 177 (66% K), 184 (62% K), 190 (78% K), 190 (88% K), 353 (100% O), 355 (99% O), 359 (100% O), 360 (99% O), 361 (99% O), 364 (100% O), 365 (99% O), 371 (99% O), 398 (76% O), 400 (76% O), 402 (75% O), 402 (77% O), 404 (78% O), 405 (78% O), 405 (77% O), 410 (78% O), 416 (78% O), 418 (80% O), 420 (81% O), 421 (78% O), 911 (77% O), 916 (93% O), 917 (98% O), 917 (98% O), 921 (89% O), 926 (66% O), 926 (66% O), 926 (66% O), 928 (66% O), 931 (74% O), 933 (68% O), 933 (68% O), 950 (66% O), 952 (68% O), 967 (67% O), 982 (69% O). In a polar crystal these are the transverse frequencies.", "Each element's frequency in cm⁻¹, if one of its atoms moved in every primitive cell, all in step, with the other atoms held, as a root mean square over sites and directions: K 133, Cr 579 and O 525. The root mean square of all the frequencies at Γ, with the three acoustic ones as zero, is 459 cm⁻¹."]}, "run_times": {"this_calculation": ["Our DFT code, r²SCAN+D3 DFPT Γ-point phonons with their ground state (28 atoms, 24 k-points): 17 min on 16 vCPUs (AMD EPYC)."]}}